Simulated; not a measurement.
{"formula": "BaAg2VS4", "space_group": "I222", "property": "lattice thermal conductivity", "of": {"temperature_K": 600}, "method": {"name": "the phonons' Boltzmann equation with three-phonon, four-phonon and isotope scattering but none by electrons or spins, and wave-like tunnelling between branches, on forces from r²SCAN", "program": "The DFT code, phono3py 4.13 and FourPhonon 1.3, with our own scripts for the force constants", "known_error": "In our tests near 300 K, some in PBEsol, crystals that were too anharmonic for this method or had imaginary modes came out at 0.3 to 4 times the measured value."}, "notes": ["The crystal is taken as perfectly ordered, and any mixing of its elements on one kind of site, as in a solid solution, would usually lower the conductivity, and greatly if their masses differ widely.", "The supercells' electrons are smeared by 0.2 eV, which weakens any anomaly that comes from the Fermi surface.", "Wavevectors q are in the reciprocal axes of the conventional cell.", "The remaining notes are on the crystal's structure and ground state.", "Without a U, r²SCAN can turn an insulating sulfide or selenide with moments into a metal, as r²SCAN did GaV₄S₈ in our tests, though most such metals had no gap in HSE06 either.", "r²SCAN can give a metal moments that are too large, or that the real one lacks, and can choose the wrong order."], "caution": "Some of these results are doubtful; see the notes after them.", "values": {"conductivity_W_per_m_K": null}, "structure": {"cell": {"a": 6.6, "b": 7.079, "c": 8.091}, "sites": [["Ag", "4i", 0, 0, 0.3161], ["Ba", "2b", 0.5, 0, 0], ["V", "2d", 0, 0.5, 0], ["S", "8k", 0.1855, 0.3121, 0.8397]], "relaxed_in": "r²SCAN", "starting_structure": "a calculated one from the Alexandria database"}, "ground_state": {"method": "r²SCAN", "program": "dft", "energy_above_hull_meV_per_atom": 26, "magnetic_order": "ferromagnetic", "kind_of_order_is_decided_in_this_method": false}, "notes_on_the_results": {"notes": ["The conductivity isn't settled, since in displacements as large as thermal motion's at 600 K the cubic forces are 32.5% of the harmonic ones, and we trust force constants of the lattice at rest only up to 30%. The fitted force constants give no imaginary phonon.", "Its phonons' widths are on average 29.0% of their frequencies, counting none as over 100%, where we trust this perturbation theory only up to 8%. Without four-phonon scattering, whose calculated rates are unsure once they are so high, the mean width would be 12.3%. The solution itself came to 0.33 W/(m K), as a mean over directions. That and the figures below may be far off, and count as no values. In our tests, crystals that were too anharmonic mostly came out at 0.4 to 0.9 times their measured conductivities, but CuI at 4 times. The force constants were fitted to the forces in 176 randomly displaced supercells, without the long-range forces of Born charges, which need a gap.", "By direction, the solution came to 0.39 W/(m K) along a, 0.31 along b and 0.29 along c.", "The forces are those of the ferromagnetic state that was calculated, at 0 K. Heat that the spins carry is left out, and so is their scattering of phonons. That scattering would lower the lattice's part, above all where the spins are disordered. In r²SCAN the crystal has no gap, or one of under 0.1 eV. Heat that electrons carry, which is most of a good metal's, is left out, and so is their scattering of phonons. In our test, InAs, InSb and black phosphorus, whose calculated gaps are under 0.1 eV, came within 13% of their measured conductivities. Cu, TiC and θ-TaN came within 15% of the lattice's part in published calculations that have that scattering, but W was 4 times as high. Al was about 2 to 3.5 times as high as published even without it. TiN, HfN, TaC and NbC, which were checked for their high values, were 4 to 9 times as high as published lattice parts.", "The heat capacity is 1.72 MJ/(m³ K). In displacements as large as classical thermal motion's, the cubic forces are 33% of the harmonic ones. The strongest bonds set that figure, which says little of a loosely held atom. Over all the modes, most of which carry little heat, the phonons' widths are on average 29.0% of their frequencies, and would be 12.3% without four-phonon scattering. Four-phonon collisions make 41% of the scattering of those that carry the heat.", "Half of the heat is carried by phonons below 33 cm⁻¹, and nine tenths below 305, in a spectrum that reaches 433 and whose widest gap runs from 338 to 385. Half is carried by free paths of over 0.75 nm, in modes that hold 1.5% of the heat capacity. Half is carried by phonons that are faster than 1.6 km/s, and half by those that live longer than 0.64 ps. These medians follow whichever modes still carry the heat, so more scattering can raise them.", "By frequency, in steps of 50 cm⁻¹ from zero, the shares of the heat are 55, 11, 5, 3, 7, 7, 5, 1 and 5%. By branch, counted from the lowest at each wavevector, the first 6 carry 20, 22, 12, 3, 2 and 1%, and the other 18 together 40%.", "These are the 8 modes with the largest shares of the heat on this mesh of 1,458 wavevectors, each with its number of equivalent wavevectors, its frequency, speed and lifetime, and their joint share: branch 1 at q = (0, 0, 1/9), ×2, 8 cm⁻¹, 1.7 km/s, 26 ps, 3.0%; branch 2 at q = (1/9, 1/9, 1/9), ×8, 17 cm⁻¹, 1.9 km/s, 4.8 ps, 2.4%; branch 1 at q = (0, 1/9, 1/9), ×4, 13 cm⁻¹, 1.8 km/s, 8.6 ps, 2.2%; branch 3 at q = (1/9, 0, 0), ×2, 23 cm⁻¹, 3.8 km/s, 2.8 ps, 2.1%; branch 1 at q = (1/9, 0, 0), ×2, 9 cm⁻¹, 1.6 km/s, 14 ps, 1.9%; branch 2 at q = (1/9, 0, 1/9), ×4, 15 cm⁻¹, 2.0 km/s, 5.9 ps, 1.9%; branch 3 at q = (0, 0, 1/9), ×2, 16 cm⁻¹, 3.2 km/s, 4.5 ps, 1.8%; branch 3 at q = (1/9, 0, 1/9), ×4, 26 cm⁻¹, 3.3 km/s, 1.9 ps, 1.7%. The modes nearest Γ also stand for the longer waves that the mesh misses, so their shares, and those of the lowest frequencies, depend on the mesh. The four-phonon rates are sampled at random, so the lifetime and share of a mode that is scattered mostly that way can be far off.", "It would be 33% higher without four-phonon scattering, the same with one isotope of each element, and the same by relaxation times, which treat every collision as resisting the flow. Tunnelling between modes gives 65% of it, or 0.21 W/(m K), which is left out of the shares of the heat above. Our own correction for the longest sound waves, which phono3py's mesh samples poorly, gives 4% of the conductivity. In grains of 100 nm, whose walls scatter every phonon, it is 0.33 W/(m K), or 100% as much. That includes 0.21 W/(m K) of tunnelling, which was calculated again with the walls' scattering added to the modes' widths. Of the heat in those grains, tunnelling aside, half is carried below 39 cm⁻¹ and nine tenths below 308, and the lowest three branches carry 52%. With tunnelling, the conductivity within such a grain is 0.39 W/(m K) along a, 0.31 along b and 0.28 along c. Tunnelling isn't calculated again for the mean values without four-phonon scattering and with one isotope of each element, but is held at 0.21 W/(m K).", "By the fitted force constants, the lowest optical mode at Γ is 39 cm⁻¹, with 72% of its kinetic energy on Ag and 18% on Ba; and the lowest mode of the waves that double the cell, at the zone-boundary point q = (0, 0, 1), is 29 cm⁻¹, with 88% of its kinetic energy on Ag. Under 40 cm⁻¹ the fit can be off by tens of cm⁻¹, and can hide a weak instability. A mode can be low because its atoms are heavy, so these shares needn't show which atom is held most loosely.", "At 600 K its phonons are strongly damped. Heat then also shifts their frequencies, which is left out, and can change the value by a third or more.", "A separate calculation of its harmonic spectrum, by frozen waves, found no imaginary mode at its own wavevectors.", "The remaining notes are on the crystal's structure and ground state.", "The magnetic order is undecided, since the lowest states are too close to rank with confidence."]}, "run_times": {"this_property": ["Drawing of randomly displaced supercells: 1 s on 4 vCPUs (AMD EPYC).", "r²SCAN single point, 182 runs (spin-polarised): from 22 s (24 atoms, 32 k-points) to 4.9 min (40 atoms, 72 k-points) on 16 vCPUs, summing to 2.3 h.", "phono3py and FourPhonon, phonon Boltzmann transport with three-phonon scattering and randomly sampled four-phonon processes, after a fit of force constants to given forces (8 atoms, 1,458 three-phonon q-points): 5.2 min on 16 vCPUs (AMD EPYC).", "Together these used 38 vCPU-hours."]}}